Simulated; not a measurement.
{"formula": "TaSb3O8", "space_group": "Pc", "property": "second-order optical susceptibility", "method": {"name": "r²SCAN perturbation theory to third order, for the electrons at low frequency with the ions held", "program": "The DFT code, with our own scripts for the figures over directions", "known_error": "In our tests on 17 crystals with gaps over 1.5 eV in r²SCAN, a main entry was typically 15% from the one measured with infrared light and at worst 3 times it, in NaNO₂, and small entries were far rougher."}, "notes": ["The response has local fields but no excitons, and keeps r²SCAN's own gap, which is about 3.1 eV on its k-mesh, though a mesh can miss the band edges.", "d is half of χ⁽²⁾, in Voigt's notation with x along a, y along b and z normal to both. Symmetry, and Kleinman's at low frequency, gives the entries that aren't listed, and all change sign in the inverted crystal.", "A powder's d is Kurtz and Perry's root mean square over orientations, which ignores phase matching. The largest d is a size, without its sign.", "The values leave out spin–orbit coupling.", "The remaining notes are on the crystal's structure and ground state.", "The gap in r²SCAN is typically 20 to 30% too narrow, by our tests."], "values": {"powder_d_pm_per_V": 2.19, "largest_d_with_pump_and_harmonic_polarised_alike_pm_per_V": 3.35, "light_polarised_for_that_d": "at θ = 57° from z and φ = 113° from x", "d_pm_per_V": {"d32": 2.64, "d13": -1.62, "d33": -1.17, "d11": -1.06, "d12": -0.73, "d31": 0.18}, "refractive_indices_for_light_polarised": {"at θ = 87° from z and φ = 180° from x": 2.163, "at θ = 3° from z and φ = 0° from x": 2.269, "along b": 2.291}, "miller_ratio_pm_per_V": 0.034}, "structure": {"cell": {"a": 4.896, "b": 5.506, "c": 12.825, "beta": 112.31}, "sites": [["Ta", "2a", 0, 0.1194, 0], ["Sb", "2a", 0.2938, 0.2239, 0.7512], ["Sb", "2a", 0.5074, 0.381, 0.5032], ["Sb", "2a", 0.7044, 0.2715, 0.2521], ["O", "2a", 0.1712, 0.3921, 0.9554], ["O", "2a", 0.2373, 0.1096, 0.4521], ["O", "2a", 0.3241, 0.0977, 0.1602], ["O", "2a", 0.4965, 0.4011, 0.6617], ["O", "2a", 0.5094, 0.4302, 0.3482], ["O", "2a", 0.6852, 0.0706, 0.8498], ["O", "2a", 0.7634, 0.3321, 0.0568], ["O", "2a", 0.8492, 0.1673, 0.5596]], "relaxed_in": "r²SCAN", "starting_structure": "a calculated one from the Materials Project"}, "ground_state": {"method": "r²SCAN", "program": "dft", "energy_above_hull_meV_per_atom": 0, "magnetic_order": "none"}, "notes_on_the_results": {"notes": ["Miller's ratio is the powder's d over the cube of the mean linear susceptibility. The run bounds its own numerical error at 0.01 pm/V in an entry of d.", "The remaining notes are on the crystal's structure and ground state.", "An estimate puts this formula's other structure higher. It rests on a stored DFT result in the DFT code's r²SCAN+D4, shifted by a fit to the scale of the DFT code's r²SCAN. Only the shift depends on a structure that a learned potential relaxed."]}, "run_times": {"this_property": ["r²SCAN DFPT Raman tensors and χ⁽²⁾ with their ground state (24 atoms, 24 k-points, 40-point k-mesh for the density and further k-points of its own for the field's response): 4.0 min on 16 vCPUs (Intel Xeon)."]}}